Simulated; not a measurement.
{"formula": "Pd4Pt2Ag", "space_group": "R-3m", "property": "electric field gradients and quadrupole couplings", "method": {"name": "r²SCAN", "program": "dft", "known_error": "In our tests on 74 crystals, none a known magnet or with a U, 83 quadrupole couplings lay typically 10% from the measured ones, but small ones can be far off, and in four salts with nearly degenerate d orbitals Fe's Mössbauer splittings were mostly 1.6 to 3 times too large."}, "notes": ["Spin–orbit coupling is left out, which can move the gradients at and beside Pt. In our tests it moved some heavy elements' by next to nothing, and Bi's in Bi₂Se₃ by over half.", "The gradients are those of the magnetic state, whose order, uneven filling of the orbitals or slight distortion can give a site a gradient or an asymmetry that the structure's symmetry forbids."], "caution": "Some of these results are doubtful; see the notes after them.", "structure": {"cell": {"a": 2.774, "c": 48.192}, "sites": [["Pd", "6c", 0, 0, 0.1435], ["Pd", "6c", 0, 0, 0.2847], ["Pt", "6c", 0, 0, 0.4295], ["Ag", "3a", 0, 0, 0]], "relaxed_in": "r²SCAN", "starting_structure": "a calculated one from the Alexandria database"}, "values": {"sites": null}, "ground_state": {"method": "r²SCAN", "program": "dft", "energy_above_hull_meV_per_atom": 22, "magnetic_order": "ferromagnetic", "kind_of_order_is_decided_in_this_method": false}, "notes_on_the_results": {"notes": ["The gradients are for atoms at rest. Vzz is the tensor's principal value of largest size, in 10²¹ V/m², and η its asymmetry. A site's number counts its element's sites in the structure's order. None is given as a value, since a gradient at Pt didn't settle.", "The gradient at Pt didn't settle, since its Vzz of about −0.56 changes by 0.31 on a coarser mesh of k-points.", "Vzz at other sites: Pd1 +0.05, Pd2 −2.60, Ag −2.59.", "At another element's site that isn't called unsure, a coarser mesh of k-points may change the gradient by up to a quarter, or by 0.04 × 10²¹ V/m² where it is small.", "The remaining notes are on the crystal's structure and ground state.", "The magnetic order is undecided, since the lowest states are too close to rank with confidence. DFT often gives a metal weak moments that the real one lacks, so this one's may not be real.", "Spin–orbit coupling takes the ground state's largest spin moment from 0.46 to 0.21 μB."]}, "run_times": {"this_property": ["r²SCAN single point with electric field gradients, 2 runs (7 atoms, spin-polarised, 800 eV cutoff): 92 s (2,312 k-points) and 98 s (4,096 k-points) on 16 vCPUs (AMD EPYC)."]}}